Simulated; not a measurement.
{"property": "migration barrier, by several methods", "host": "Si3N4", "host_structure": "β-phase", "defect": "interstitial K", "charge": 1, "unpaired_electrons": 0, "definition": "The highest point of the lowest path that was found on which the guest can travel without end in at least one direction, counted from the defect's lowest form (a form is a relaxed local minimum), at a fixed charge and spin. As for diffusion in equilibrium, the path needn't pass through that form, though a guest that starts there has to get out of it first. The guest may take a host atom's site while that atom stays beside it (within 3.3 Å for the lowest form, unless the path has a lower one, and about 4.3 Å on the way, or 0.3 Å more in the larger cell). It leaves out the energy to form the defect, and any trapping at others. That path is r²SCAN's, for travel along [0 0 1]. Only this charge was tried. It needn't be the stable one at a given Fermi level.", "in_every_method": "The structures are r²SCAN's, in fixed supercells on the host's r²SCAN lattice, and the other methods' values are at those. A method shares the doubts of those that it builds on. There is no zero-point, thermal or spin–orbit term, and the two functionals have no added dispersion term. The values are for supercells with no spin polarisation, and a state with opposite moments on two parts of the defect can be lower. A charged cell has a uniform background, and no correction, which would nearly cancel in a barrier.", "check_against_measurements": "Only the two functionals were set against measurements of anything like this defect. The search can miss a lower form or path, which no later method would mend, and a measured barrier can include trapping or be along a harder direction.", "methods": [{"method": "r²SCAN", "program": "dft", "how": "Plane-wave PAW DFT, on the host's r²SCAN lattice, with the supercell fixed and all atoms free. Forms were relaxed from many starts and joined by climbing-image elastic bands, in r²SCAN at 420 eV, in 126 sites with one mean-value k-point. The search then went on from its low forms and hops in 280 sites with the Γ point. In all it took 47 relaxations and 8 bands in r²SCAN. r²SCAN's barrier is from single points on the deciding structures, at 520 eV with one mean-value k-point. Those runs were made earlier, and aren't among the times below.", "known_error": "It missed 10 loosely measured barriers of interstitials, most in nitrides, by 0.43 eV on average (at worst 1.15 too low).", "barrier_eV": 0.1}, {"method": "HSE06", "program": "dft", "how": "r²SCAN's value, plus the change from r²SCAN to HSE06 in self-consistent single points, in 126 sites at 520 eV with one mean-value k-point.", "known_error": "With its own structures it did about as well as r²SCAN on those.", "barrier_eV": 0.09}, {"method": "RPA+ on r²SCAN's orbitals", "program": "dft", "how": "r²SCAN's value, plus the change from r²SCAN to exact exchange with random-phase correlation and a local short-range correction, evaluated once on r²SCAN's orbitals. That is for the whole cell of 126 sites at 500 eV, without the cores' correlation, at the one k-point (½, ½, 0).", "known_error": "It wasn't checked on this sort of defect, and was no nearer than r²SCAN to other guests' measured barriers. Another k-point moved its change by up to 0.24 eV in a test with a small gap, and by 0.03 or less in four others.", "barrier_eV": 0.09, "each_run_with_its_scf": ["23.6 minutes on 32 vCPUs, with 25 GiB", "22.6 minutes on 32 vCPUs, with 24 GiB"]}, {"method": "RPA+ on HSE06's orbitals", "program": "dft", "how": "HSE06's value, plus the change from HSE06 to exact exchange with random-phase correlation and a local short-range correction, evaluated once on HSE06's orbitals. That is for the whole cell of 126 sites at 500 eV, without the cores' correlation, at the one k-point (½, ½, 0).", "known_error": "It wasn't checked on this sort of defect, and was no nearer than r²SCAN to other guests' measured barriers. Other k-points moved its change by up to 0.05 eV in five hops in Si and Ge.", "barrier_eV": 0.09, "each_run_with_its_scf": ["30.7 minutes on 32 vCPUs, with 32 GiB", "30.1 minutes on 32 vCPUs, with 32 GiB"]}, {"method": "CCSD(T) embedded in RPA+", "program": "dft", "how": "The value in RPA+ on HSE06's orbitals, plus the change when coupled cluster with singles, doubles and perturbative triples replaces it for 80 electrons on and around 1 K, 9 N and 6 Si, in the same cell and at the same k-point. It keeps about 8 to 11 virtual natural orbitals for each occupied one, with an MP2 correction for more. The rest of the crystal stays in RPA+.", "known_error": "It wasn't checked on this sort of defect, and was no nearer than r²SCAN to other guests' measured barriers. A larger region or more virtual orbitals moved it by up to 0.03 eV in five simple closed-shell hops.", "barrier_eV": 0.1, "each_run_with_its_scf_and_rpa": ["104.1 minutes on 60 vCPUs, with 52 GiB", "99.2 minutes on 60 vCPUs, with 51 GiB"]}], "warnings_in_those_runs": {"correlation_precision": "With these settings, the correlated method runs partly below double precision."}, "structures": {"about": "r²SCAN's places in the smaller cell, in Å, of the atoms near the change, at the minimum and then at the saddle, where like atoms are paired by nearness. The saddle needn't lie beside the minimum, so the arrows needn't show a single hop, and an atom's periodic image may be nearer to the guest than the place that is shown. A star marks CCSD(T)'s region.", "unit_cell_ang": [[7.605, 0.0, 0.0], [-3.803, 6.587, 0.0], [0.0, 0.0, 2.906]], "supercell_ang": [[0.0, 0.0, 8.717], [0.0, 13.173, 0.0], [-11.408, -6.587, 0.0]], "atoms": ["K* 0.00 0.00 0.00 → 0.00 0.00 -0.72", "N* -1.09 2.25 0.00 → -1.07 2.22 -0.01", "N* -1.41 -2.07 0.00 → -1.39 -2.03 -0.01", "N* 2.49 -0.18 0.00 → 2.45 -0.19 -0.01", "N* -2.38 0.19 -1.43 → -2.45 0.19 -1.43", "N* 1.36 1.96 -1.43 → 1.39 2.03 -1.43", "N* 1.02 -2.15 -1.43 → 1.07 -2.22 -1.43", "Si* 0.22 -2.77 0.00 → 0.23 -2.76 0.01", "N* 1.02 -2.15 1.43 → 1.01 -2.15 1.44", "Si* 2.29 1.58 0.00 → 2.28 1.58 0.01", "Si* -2.51 1.19 0.00 → -2.50 1.19 0.01", "N* 1.36 1.96 1.43 → 1.36 1.95 1.44", "N* -2.38 0.20 1.43 → -2.37 0.20 1.44", "Si* -0.23 2.72 -1.45 → -0.22 2.76 -1.45", "Si* -2.25 -1.56 -1.45 → -2.28 -1.58 -1.45", "Si* 2.47 -1.16 -1.45 → 2.50 -1.19 -1.45", "Si -0.23 2.72 1.46 → -0.22 2.69 1.46", "Si -2.24 -1.56 1.46 → -2.22 -1.54 1.46", "Si 2.47 -1.16 1.46 → 2.44 -1.15 1.46", "N -1.02 2.17 -2.89 → -1.01 2.15 -2.88", "N -1.37 -1.97 -2.89 → -1.36 -1.95 -2.88", "N 2.39 -0.21 -2.89 → 2.37 -0.20 -2.88"]}, "run_times": ["r²SCAN single point, in the DFT code, 2 runs (127 atoms): 9 s each on 16 vCPUs (AMD EPYC).", "HSE06 single point, in the DFT code, 2 runs (127 atoms): 55 s each on 16 vCPUs (AMD EPYC).", "RPA+ single point on r²SCAN's orbitals, in the DFT code, 2 runs (127 atoms): 1,357 to 1,417 s each on 32 vCPUs (AMD EPYC).", "RPA+ single point on HSE06's orbitals, in the DFT code, 2 runs (127 atoms): 1,810 to 1,846 s each on 32 vCPUs (AMD EPYC).", "CCSD(T) within RPA+ single point on HSE06's orbitals, in the DFT code, 2 runs (127 atoms): 5,951 to 6,247 s each on 60 vCPUs (Intel Xeon)."]}